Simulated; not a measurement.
{"series": "Core levels after a step on Si(100)-(2×1), with one H on each dimer atom: AlL₃ binds at Si–H and loses L as HL", "what_changes": "the ligand L", "about": "These values are gathered from the members' own records, and the series may have further members that aren't given here. A pair of members is compared in the methods that have both. The methods disagree on it if two put it in opposite orders, each by more than any stated margin, and it's otherwise too close to tell if one is within that margin. Signs are counted likewise. A percentage is null where the mean size is within the margin. Agreement between methods doesn't show that they're right.", "quantities": [{"quantity": "Al 2p3/2 binding energy from the clean face's vacuum level, in eV", "methods_and_checks": ["Plane-wave PAW DFT in VASP 6.6.1, as the difference of total energies with and without a core hole, corrected on a surface for the hole's periodic images. Each functional takes the same structure, which r²SCAN+rVV10 in our DFT code relaxed, mostly from a learned potential's proposal. Each element's binding energies are tied to one measured line, so the functionals' agreement on their size shows little, and it's their changes between members that test them. The runs have a frozen core, and on our test molecules r²SCAN's 2p shifts of Al, Si, P and S were on average 6 to 7% larger than all-electron PySCF's, by up to 0.6 eV, and some metals' were off by as large a share or more. A small shift whose initial- and final-state parts nearly cancel can be off by a larger one. A member with unlike atoms of an element gives the sort that its note names. Unless the quantity names an element, that atom can be of another element from one member to the next, as the one that binds comes first. Outside metals each face has its own zero, its vacuum level, so a change of binding energy between faces includes that of their potentials, and spectra wouldn't show it as it stands. Members can differ in their site and coverage, and their own records have the known errors."], "members": [{"member": "Cl (monomer)", "note": "2p3/2 of Al in AlCl2, bonded to 2 Cl, and to Si of the surface; its sort is unchecked against measurements", "r²SCAN": 79.38, "HSE06": 79.42, "PBEsol": 79.19}, {"member": "Et (monomer)", "note": "2p3/2 of Al in C4H10Al, bonded to 2 C, and to Si of the surface; its sort is unchecked against measurements", "r²SCAN": 77.86, "HSE06": 77.88, "PBEsol": 77.81}, {"member": "Me (monomer)", "note": "2p3/2 of Al in C2H6Al, bonded to 2 C, and to Si of the surface; its sort is unchecked against measurements", "r²SCAN": 78.05, "HSE06": 78.06, "PBEsol": 78.0}], "agreement": {"margin": 0.1, "all methods": {"on_each_member's_sign": {"agree": 3, "disagree": 0}, "on_each_pair's_order": {"agree": 3, "disagree": 0}}, "HSE06 against r²SCAN": {"on_each_member's_sign": {"agree": 3, "disagree": 0}, "on_each_pair's_order": {"agree": 3, "disagree": 0}, "mean_difference": 0.0233, "mean_absolute_difference_as_percent_of_the_mean_size": 0.0, "mean_absolute_difference_in_changes_between_members_as_percent_of_their_mean_size": 2.0}, "PBEsol against r²SCAN": {"on_each_member's_sign": {"agree": 3, "disagree": 0}, "on_each_pair's_order": {"agree": 3, "disagree": 0}, "mean_difference": -0.0967, "mean_absolute_difference_as_percent_of_the_mean_size": 0.1, "mean_absolute_difference_in_changes_between_members_as_percent_of_their_mean_size": 9.2}}}, {"quantity": "shift from the substrate's own line, of a surface atom that the species has changed, in eV", "methods_and_checks": ["Plane-wave PAW DFT in VASP 6.6.1, as the difference of total energies with and without a core hole, corrected on a surface for the hole's periodic images. Each functional takes the same structure, which r²SCAN+rVV10 in our DFT code relaxed, mostly from a learned potential's proposal. Each element's binding energies are tied to one measured line, so the functionals' agreement on their size shows little, and it's their changes between members that test them. The runs have a frozen core, and on our test molecules r²SCAN's 2p shifts of Al, Si, P and S were on average 6 to 7% larger than all-electron PySCF's, by up to 0.6 eV, and some metals' were off by as large a share or more. A small shift whose initial- and final-state parts nearly cancel can be off by a larger one. A member with unlike atoms of an element gives the sort that its note names. Unless the quantity names an element, that atom can be of another element from one member to the next, as the one that binds comes first. Outside metals each face has its own zero, its vacuum level, so a change of binding energy between faces includes that of their potentials, and spectra wouldn't show it as it stands. Members can differ in their site and coverage, and their own records have the known errors."], "members": [{"member": "Cl (monomer)", "note": "2p3/2 of surface Si bonded to 3 Si, and to Al of the species; its sort is unchecked against measurements", "r²SCAN": 0.03, "HSE06": 0.06, "PBEsol": 0.05}, {"member": "Et (monomer)", "note": "2p3/2 of surface Si bonded to 3 Si, and to Al of the species; its sort is unchecked against measurements", "r²SCAN": -0.2, "HSE06": -0.18, "PBEsol": -0.18}, {"member": "Me (monomer)", "note": "2p3/2 of surface Si bonded to 3 Si, and to Al of the species; its sort is unchecked against measurements", "r²SCAN": -0.21, "HSE06": -0.19, "PBEsol": -0.18}], "agreement": {"margin": 0.1, "all methods": {"on_each_member's_sign": {"agree": 2, "disagree": 0, "too_close_to_tell": 1}, "on_each_pair's_order": {"agree": 2, "disagree": 0, "too_close_to_tell": 1}}, "HSE06 against r²SCAN": {"on_each_member's_sign": {"agree": 2, "disagree": 0, "too_close_to_tell": 1}, "on_each_pair's_order": {"agree": 2, "disagree": 0, "too_close_to_tell": 1}, "mean_difference": 0.0233, "mean_absolute_difference_as_percent_of_the_mean_size": 15.9, "mean_absolute_difference_in_changes_between_members_as_percent_of_their_mean_size": 4.2}, "PBEsol against r²SCAN": {"on_each_member's_sign": {"agree": 2, "disagree": 0, "too_close_to_tell": 1}, "on_each_pair's_order": {"agree": 2, "disagree": 0, "too_close_to_tell": 1}, "mean_difference": 0.0233, "mean_absolute_difference_as_percent_of_the_mean_size": 15.9, "mean_absolute_difference_in_changes_between_members_as_percent_of_their_mean_size": 4.2}}}, {"quantity": "C 1s binding energy from the clean face's vacuum level, in eV", "methods_and_checks": ["Plane-wave PAW DFT in VASP 6.6.1, as the difference of total energies with and without a core hole, corrected on a surface for the hole's periodic images. Each functional takes the same structure, which r²SCAN+rVV10 in our DFT code relaxed, mostly from a learned potential's proposal. Each element's binding energies are tied to one measured line, so the functionals' agreement on their size shows little, and it's their changes between members that test them. The runs have a frozen core, and on our test molecules r²SCAN's 2p shifts of Al, Si, P and S were on average 6 to 7% larger than all-electron PySCF's, by up to 0.6 eV, and some metals' were off by as large a share or more. A small shift whose initial- and final-state parts nearly cancel can be off by a larger one. A member with unlike atoms of an element gives the sort that its note names. Unless the quantity names an element, that atom can be of another element from one member to the next, as the one that binds comes first. Outside metals each face has its own zero, its vacuum level, so a change of binding energy between faces includes that of their potentials, and spectra wouldn't show it as it stands. Members can differ in their site and coverage, and their own records have the known errors."], "members": [{"member": "Et (monomer)", "note": "1s of C in C4H10Al, bonded to 2 H, C and Al; its sort is unchecked against measurements", "r²SCAN": 288.32, "HSE06": 288.36, "PBEsol": 288.41}, {"member": "Me (monomer)", "note": "1s of C in C2H6Al, bonded to 3 H and Al; its sort is unchecked against measurements", "r²SCAN": 288.52, "HSE06": 288.55, "PBEsol": 288.58}], "agreement": {"margin": 0.1, "all methods": {"on_each_member's_sign": {"agree": 2, "disagree": 0}, "on_each_pair's_order": {"agree": 1, "disagree": 0}}, "HSE06 against r²SCAN": {"on_each_member's_sign": {"agree": 2, "disagree": 0}, "on_each_pair's_order": {"agree": 1, "disagree": 0}, "mean_difference": 0.035, "mean_absolute_difference_as_percent_of_the_mean_size": 0.0, "mean_absolute_difference_in_changes_between_members_as_percent_of_their_mean_size": 5.0}, "PBEsol against r²SCAN": {"on_each_member's_sign": {"agree": 2, "disagree": 0}, "on_each_pair's_order": {"agree": 1, "disagree": 0}, "mean_difference": 0.075, "mean_absolute_difference_as_percent_of_the_mean_size": 0.0, "mean_absolute_difference_in_changes_between_members_as_percent_of_their_mean_size": 15.0}}}]}